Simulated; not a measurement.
{"formula": "Ni2NbSn", "space_group": "Fm-3m", "property": "sound speeds, the Debye temperature, and rough estimates of the thermal conductivity", "method": {"name": "Christoffel's equation for sound, starting from the crystal as relaxed in revPBE+D3", "program": "dft", "run_in": "revPBE+D3", "by_quantity": ["Debye temperature, longitudinal speed of sound, transverse speed of sound: revPBE+D3, from the elastic constants"], "in_general": "The elastic constants, from strained cells in the ground state's own method, give the speeds and the Debye temperature. Cahill's model gives the conductivity of a glass, and Slack's formula a rough one for the crystal, with no scattering calculated and the anharmonicity guessed from Poisson's ratio. In our test on 51 measured crystals, with r²SCAN's elastic constants, Slack's was typically off by a factor of 2.6, either way. The ground state's own program gives the stresses. Our own scripts fit the elastic constants to them, and apply the published formulas."}, "values": {"longitudinal_sound_speed_of_a_polycrystal_in_km/s": 5.14, "shear_sound_speed_of_a_polycrystal_in_km/s": 2.2, "Debye_mean_of_the_sound_speeds_in_km/s": 2.37, "highest_sound_speed_in_any_direction_in_km/s": 5.73, "lowest_sound_speed_in_any_direction_in_km/s": 1.26, "acoustic_impedance_of_a_polycrystal_in_MRayl": 49.5, "Debye_temperature_from_the_elastic_constants_in_K": 292, "least_lattice_thermal_conductivity_at_300_K_by_Cahill's_model_in_W/(m_K)": 0.81, "lattice_thermal_conductivity_at_300_K_by_Slack's_formula_in_W/(m_K)": null}, "structure": {"cell": {"a": 6.097}, "sites": [["Ni", "8c", 0.25, 0.25, 0.25], ["Nb", "4a", 0, 0, 0], ["Sn", "4b", 0.5, 0.5, 0.5]], "relaxed_in": "revPBE+D3", "starting_structure": "a measured one from the Crystallography Open Database"}, "notes_on_the_results": {"notes": ["Sound, from the elastic constants by the DFT code's revPBE+D3: in a polycrystal 5.14 km/s lengthwise and 2.20 in shear, from a bulk modulus of 192 GPa, a shear modulus of 46.5 GPa and a density of 9.64 g/cm³. Its acoustic impedance is 49.5 MRayl.", "The three waves' speeds in km/s are 4.70, 3.12 and 3.12 along a. Over all directions they range from 1.26 to 5.73.", "Debye temperature: 292 K, from a mean speed of 2.37 km/s, which is over the single crystal's directions and weights the slowest waves most.", "Cahill's model gives 0.81 W/(m K) at 300 K for the conductivity that its lattice would have as a glass, which is roughly the least that it could have.", "In revPBE+D3 it is a metal, whose electrons carry and scatter heat, so Slack's estimate is left out."]}, "run_times": {"this_calculation": ["revPBE+D3 relaxation in a fixed cell for the elastic constants, 2 runs (4 atoms, 17×17×17 k-mesh, 3 steps): 13 to 24 s each on 16 vCPUs (AMD EPYC)."]}}